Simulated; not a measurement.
{"series": "BBB* → B2* + B*, on the clean faces of conductors", "what_changes": "the face", "about": "These values are gathered from the members' own records, and the series may have further members that aren't given here. A pair of members is compared in the methods that have both. The methods disagree on it if two put it in opposite orders, each by more than any stated margin, and it's otherwise too close to tell if one is within that margin. Signs are counted likewise. A percentage is null where the mean size is within the margin. Agreement between methods doesn't show that they're right.", "quantities": [{"quantity": "the reaction's energy, in eV", "methods_and_checks": ["Plane-wave PAW DFT. rev-vdW-DF2 made the structures and vibrations, from starts that learned potentials proposed, and r²SCAN+rVV10, optB88-vdW and RPBE are single points on those structures. optB88-vdW is close kin to rev-vdW-DF2, so their agreement shows little, and RPBE has no dispersion, so it binds large fragments too weakly. A star marks what is adsorbed. Each fragment is alone in its cell on a clean face, where a film that grows is crowded and rough. Energies are electronic, with no zero-point energy unless they say so. Against 9 binding energies of H, O and small molecules on Ru, Rh and Ir, derived from measurements, the mean absolute error was 0.33 eV (29% of the mean size) in rev-vdW-DF2, 0.49 (43%) in r²SCAN+rVV10, 0.33 (29%) in optB88-vdW and 0.29 (25%) in RPBE. In rev-vdW-DF2, all of them were too strong. RPBE's error is mostly that of NH₃ and two alkanes, which it binds too weakly or not at all. In rev-vdW-DF2, 7 differences between them of over 0.2 eV (0.61 on average) were 25% off, and 100% had the right sign. So rev-vdW-DF2 missed our pass mark (0.2 eV and 25%, with differences under 50% off and 85% right in sign). Trends between faces are barely tested. No measured case had a halogen, a precursor or a large ligand, or was on Mo or a compound. No measured case had B, Si, P, a bare cluster or a C–C scission, and the error in an energy of formation grows with each atom."], "members": [{"member": "Al₃Sc(111)", "note": "B* moves an atom of the slab by 1.28 Å, so it doesn't simply lie on the face as that was cut. B* has an atom of B sunk below the slab's outer ones, and lies 0.09 eV in rev-vdW-DF2 under its lowest pose without that. Sites under a face weren't sought, so another face's or fragment's may have been missed. B2* moves an atom of the slab by 1.56 Å, so it doesn't simply lie on the face as that was cut. B2* has an atom of B sunk below the slab's outer ones, and lies 0.73 eV in rev-vdW-DF2 under its lowest pose without that. Sites under a face weren't sought, so another face's or fragment's may have been missed.", "rev-vdW-DF2": -0.89, "r²SCAN+rVV10": -0.78, "optB88-vdW": -0.81, "RPBE": -0.75}, {"member": "Al₃Ta(110)", "rev-vdW-DF2": 0.98, "r²SCAN+rVV10": 0.97, "optB88-vdW": 0.99, "RPBE": 0.95}, {"member": "Al₃Ti(110)", "note": "BBB* moves an atom of the slab by 0.77 Å, so it doesn't simply lie on the face as that was cut. B* moves an atom of the slab by 1.06 Å, so it doesn't simply lie on the face as that was cut.", "rev-vdW-DF2": 0.72, "r²SCAN+rVV10": 0.76, "optB88-vdW": 0.71, "RPBE": 0.77}, {"member": "C54-TiSi₂(111)", "note": "BBB* moves an atom of the slab by 1.23 Å, so it doesn't simply lie on the face as that was cut. B* moves an atom of the slab by 1.21 Å, so it doesn't simply lie on the face as that was cut.", "rev-vdW-DF2": -0.21, "r²SCAN+rVV10": -0.23, "optB88-vdW": -0.28, "RPBE": -0.24}, {"member": "CoAl(110)", "note": "B2* moves an atom of the slab by 1.26 Å, so it doesn't simply lie on the face as that was cut.", "rev-vdW-DF2": 0.59, "r²SCAN+rVV10": 0.73, "optB88-vdW": 0.63, "RPBE": 0.92}, {"member": "CoSi(100)", "note": "BBB* moves an atom of the slab by 1.54 Å, so it doesn't simply lie on the face as that was cut. BBB* has an atom of B sunk below the slab's outer ones, and lies 0.12 eV in rev-vdW-DF2 under its lowest pose without that. Sites under a face weren't sought, so another face's or fragment's may have been missed. B2* moves an atom of the slab by 1.51 Å, so it doesn't simply lie on the face as that was cut.", "rev-vdW-DF2": 0.31, "r²SCAN+rVV10": 0.28, "optB88-vdW": 0.24, "RPBE": 0.37}, {"member": "CoSi₂(111)", "rev-vdW-DF2": -0.23, "r²SCAN+rVV10": -0.51, "optB88-vdW": -0.12, "RPBE": -0.37}, {"member": "CsCl-type RuSi(110)", "rev-vdW-DF2": 0.53, "r²SCAN+rVV10": 0.39, "optB88-vdW": 0.73, "RPBE": 0.67}, {"member": "Ir(111)", "rev-vdW-DF2": -0.12, "r²SCAN+rVV10": -0.18, "optB88-vdW": -0.14, "RPBE": -0.06}, {"member": "Ir(211)", "rev-vdW-DF2": -0.88, "r²SCAN+rVV10": -1.05, "optB88-vdW": -0.87, "RPBE": -0.85}, {"member": "IrAl(110)", "rev-vdW-DF2": 0.25, "r²SCAN+rVV10": 0.16, "optB88-vdW": 0.31, "RPBE": 0.35}, {"member": "IrSi(011)", "rev-vdW-DF2": 0.3, "r²SCAN+rVV10": 0.38, "optB88-vdW": 0.3, "RPBE": 0.21}, {"member": "MnP-type RhSi(011)", "rev-vdW-DF2": 0.71, "r²SCAN+rVV10": 0.71, "optB88-vdW": 0.71, "RPBE": 0.77}, {"member": "Mo(110)", "rev-vdW-DF2": 0.69, "r²SCAN+rVV10": 0.67, "optB88-vdW": 0.65, "RPBE": 0.67}, {"member": "Mo(321)", "rev-vdW-DF2": 0.59, "r²SCAN+rVV10": 0.54, "optB88-vdW": 0.6, "RPBE": 0.56}, {"member": "NbSi₂(10-12)", "note": "BBB* moves an atom of the slab by 1.15 Å, so it doesn't simply lie on the face as that was cut.", "rev-vdW-DF2": -0.12, "r²SCAN+rVV10": -0.09, "optB88-vdW": -0.19, "RPBE": -0.05}, {"member": "NiAl(110)", "note": "B2* moves an atom of the slab by 1.19 Å, so it doesn't simply lie on the face as that was cut.", "rev-vdW-DF2": 0.08, "r²SCAN+rVV10": 0.01, "optB88-vdW": 0.07, "RPBE": 0.38}, {"member": "NiSi(111)", "note": "BBB* moves an atom of the slab by 1.39 Å, so it doesn't simply lie on the face as that was cut.", "rev-vdW-DF2": -0.26, "r²SCAN+rVV10": -0.29, "optB88-vdW": -0.23, "RPBE": -0.36}, {"member": "NiSi₂(111)", "note": "BBB* moves an atom of the slab by 1.08 Å, so it doesn't simply lie on the face as that was cut.", "rev-vdW-DF2": 1.02, "r²SCAN+rVV10": 1.15, "optB88-vdW": 0.89, "RPBE": 0.94}, {"member": "PtSi(011)", "rev-vdW-DF2": 1.0, "r²SCAN+rVV10": 0.83, "optB88-vdW": 1.12, "RPBE": 0.83}, {"member": "Rh(111)", "rev-vdW-DF2": 0.07, "r²SCAN+rVV10": 0.01, "optB88-vdW": 0.05, "RPBE": 0.13}, {"member": "Rh(211)", "note": "BBB* moves an atom of the slab by 1.37 Å, so it doesn't simply lie on the face as that was cut.", "rev-vdW-DF2": -0.3, "r²SCAN+rVV10": -0.43, "optB88-vdW": -0.25, "RPBE": 0.04}, {"member": "RhAl(110)", "rev-vdW-DF2": 0.53, "r²SCAN+rVV10": 0.49, "optB88-vdW": 0.54, "RPBE": 0.58}, {"member": "Ru(0001)", "rev-vdW-DF2": 0.38, "r²SCAN+rVV10": 0.36, "optB88-vdW": 0.34, "RPBE": 0.41}, {"member": "Ru(10-15)", "rev-vdW-DF2": 0.14, "r²SCAN+rVV10": -0.04, "optB88-vdW": 0.17, "RPBE": 0.33}, {"member": "RuAl(100)", "rev-vdW-DF2": 1.85, "r²SCAN+rVV10": 2.01, "optB88-vdW": 1.86, "RPBE": 1.81}, {"member": "TaSi₂(10-12)", "note": "BBB* moves an atom of the slab by 1.31 Å, so it doesn't simply lie on the face as that was cut.", "rev-vdW-DF2": 0.0, "r²SCAN+rVV10": 0.12, "optB88-vdW": -0.08, "RPBE": 0.04}, {"member": "tetragonal MoSi₂(112)", "note": "B* moves an atom of the slab by 1.0 Å, so it doesn't simply lie on the face as that was cut. B* has an atom of B sunk below the slab's outer ones, and lies 0.69 eV in rev-vdW-DF2 under its lowest pose without that. Sites under a face weren't sought, so another face's or fragment's may have been missed.", "rev-vdW-DF2": 0.25, "r²SCAN+rVV10": 0.27, "optB88-vdW": 0.13, "RPBE": 0.35}, {"member": "tetragonal WSi₂(112)", "note": "B* has an atom of B sunk below the slab's outer ones, and lies 0.58 eV in rev-vdW-DF2 under its lowest pose without that. Sites under a face weren't sought, so another face's or fragment's may have been missed.", "rev-vdW-DF2": 0.29, "r²SCAN+rVV10": 0.27, "optB88-vdW": 0.19, "RPBE": 0.39}, {"member": "γ-TiAl(110)", "rev-vdW-DF2": 0.79, "r²SCAN+rVV10": 0.88, "optB88-vdW": 0.8, "RPBE": 0.84}, {"member": "δ-Ni₂Si(100)", "rev-vdW-DF2": 0.53, "r²SCAN+rVV10": 0.4, "optB88-vdW": 0.51, "RPBE": 0.6}, {"member": "θ-CuAl₂(001)", "rev-vdW-DF2": 0.21, "r²SCAN+rVV10": 0.29, "optB88-vdW": 0.13, "RPBE": 0.03}], "agreement": {"margin": 0.05, "all methods but RPBE": {"on_each_member's_sign": {"agree": 28, "disagree": 1, "too_close_to_tell": 3}, "on_each_pair's_order": {"agree": 431, "disagree": 19, "too_close_to_tell": 46}}, "all methods": {"on_each_member's_sign": {"agree": 25, "disagree": 1, "too_close_to_tell": 6}, "on_each_pair's_order": {"agree": 408, "disagree": 36, "too_close_to_tell": 52}}, "r²SCAN+rVV10 against rev-vdW-DF2": {"on_each_member's_sign": {"agree": 28, "disagree": 0, "too_close_to_tell": 4}, "on_each_pair's_order": {"agree": 447, "disagree": 5, "too_close_to_tell": 44}, "mean_difference": -0.0225, "mean_absolute_difference_as_percent_of_the_mean_size": 17.2, "mean_absolute_difference_in_changes_between_members_as_percent_of_their_mean_size": 19.6}, "optB88-vdW against rev-vdW-DF2": {"on_each_member's_sign": {"agree": 30, "disagree": 0, "too_close_to_tell": 2}, "on_each_pair's_order": {"agree": 451, "disagree": 5, "too_close_to_tell": 40}, "mean_difference": -0.00312, "mean_absolute_difference_as_percent_of_the_mean_size": 10.5, "mean_absolute_difference_in_changes_between_members_as_percent_of_their_mean_size": 12.8}, "RPBE against rev-vdW-DF2": {"on_each_member's_sign": {"agree": 28, "disagree": 0, "too_close_to_tell": 4}, "on_each_pair's_order": {"agree": 432, "disagree": 15, "too_close_to_tell": 49}, "mean_difference": 0.0456, "mean_absolute_difference_as_percent_of_the_mean_size": 20.7, "mean_absolute_difference_in_changes_between_members_as_percent_of_their_mean_size": 22.7}}}, {"quantity": "the barrier, as the rise from the reactants to the highest of them, the top and the products, in eV", "methods_and_checks": ["Plane-wave PAW DFT. rev-vdW-DF2 made the structures and vibrations, from starts that learned potentials proposed, and r²SCAN+rVV10, optB88-vdW and RPBE are single points on those structures. optB88-vdW is close kin to rev-vdW-DF2, so their agreement shows little, and RPBE has no dispersion, so it binds large fragments too weakly. A star marks what is adsorbed. Each fragment is alone in its cell on a clean face, where a film that grows is crowded and rough. Energies are electronic, with no zero-point energy unless they say so. Against 15 barriers of small molecules on Ru, Rh, Ir and NiAl, derived from measurements (three are those of functionals that match molecular beams, one of them RPBE), the mean absolute error was 0.41 eV (46% of the mean size) in rev-vdW-DF2, 0.50 (55%) in r²SCAN+rVV10, 0.35 (39%) in optB88-vdW and 0.16 (18%) in RPBE. On average rev-vdW-DF2 put the 7 from the gas 0.56 eV (77%) too low, the 5 splittings on the surface 0.29 eV (31%) too low and the 3 recombinations 0.28 eV (22%) too high. In rev-vdW-DF2, 29 differences between them of over 0.2 eV (0.87 on average) were 58% off, and 86% had the right sign. So rev-vdW-DF2 missed our pass mark (0.2 eV and 25%, with differences under 50% off and 85% right in sign). RPBE met it. Trends between faces are barely tested. No measured case had a halogen, a precursor or a large ligand, or was on Mo or a silicide. No measured case had B, Si, P, a bare cluster or a C–C scission, and the error in an energy of formation grows with each atom."], "members": [{"member": "Al₃Sc(111)", "note": "B* moves an atom of the slab by 1.28 Å, so it doesn't simply lie on the face as that was cut. B* has an atom of B sunk below the slab's outer ones, and lies 0.09 eV in rev-vdW-DF2 under its lowest pose without that. Sites under a face weren't sought, so another face's or fragment's may have been missed. B2* moves an atom of the slab by 1.56 Å, so it doesn't simply lie on the face as that was cut. B2* has an atom of B sunk below the slab's outer ones, and lies 0.73 eV in rev-vdW-DF2 under its lowest pose without that. Sites under a face weren't sought, so another face's or fragment's may have been missed. The top moves an atom of the slab by 1.35 Å, so it doesn't simply lie on the face as that was cut.", "rev-vdW-DF2": 0.88, "r²SCAN+rVV10": 1.01, "optB88-vdW": 0.9, "RPBE": 0.91}, {"member": "Al₃Ta(110)", "rev-vdW-DF2": 1.68, "r²SCAN+rVV10": 1.8, "optB88-vdW": 1.65, "RPBE": 1.69}, {"member": "Al₃Ti(110)", "note": "BBB* moves an atom of the slab by 0.77 Å, so it doesn't simply lie on the face as that was cut. B* moves an atom of the slab by 1.06 Å, so it doesn't simply lie on the face as that was cut. On a rigid slab the saddle has no imaginary mode, so its lowest one is left out of the rates.", "rev-vdW-DF2": 1.29, "r²SCAN+rVV10": 1.38, "optB88-vdW": 1.27, "RPBE": 1.37}, {"member": "C54-TiSi₂(111)", "note": "On the lowest proposed path DFT couldn't converge this step's saddle, so the barrier is only an estimate, which may be too high or too low. BBB* moves an atom of the slab by 1.23 Å, so it doesn't simply lie on the face as that was cut. B* moves an atom of the slab by 1.21 Å, so it doesn't simply lie on the face as that was cut. The top moves an atom of the slab by 1.35 Å, so it doesn't simply lie on the face as that was cut.", "rev-vdW-DF2": 0.66, "r²SCAN+rVV10": 0.61, "optB88-vdW": 0.59, "RPBE": 0.58}, {"member": "CoAl(110)", "note": "B2* moves an atom of the slab by 1.26 Å, so it doesn't simply lie on the face as that was cut. On a rigid slab the saddle has no imaginary mode, so its lowest one is left out of the rates.", "rev-vdW-DF2": 1.13, "r²SCAN+rVV10": 1.15, "optB88-vdW": 1.18, "RPBE": 1.24}, {"member": "CoSi(100)", "note": "BBB* moves an atom of the slab by 1.54 Å, so it doesn't simply lie on the face as that was cut. BBB* has an atom of B sunk below the slab's outer ones, and lies 0.12 eV in rev-vdW-DF2 under its lowest pose without that. Sites under a face weren't sought, so another face's or fragment's may have been missed. B2* moves an atom of the slab by 1.51 Å, so it doesn't simply lie on the face as that was cut. On a rigid slab the saddle has no imaginary mode, so its lowest one is left out of the rates. The top moves an atom of the slab by 1.18 Å, so it doesn't simply lie on the face as that was cut.", "rev-vdW-DF2": 0.96, "r²SCAN+rVV10": 1.05, "optB88-vdW": 0.87, "RPBE": 1.07}, {"member": "CoSi₂(111)", "note": "On a rigid slab the saddle has no imaginary mode, so its lowest one is left out of the rates. The top moves an atom of the slab by 0.91 Å, so it doesn't simply lie on the face as that was cut. ", "rev-vdW-DF2": 0.81, "r²SCAN+rVV10": 0.76, "optB88-vdW": 0.81, "RPBE": 0.85}, {"member": "CsCl-type RuSi(110)", "note": "On a rigid slab the saddle has no imaginary mode, so its lowest one is left out of the rates. The top moves an atom of the slab by 1.04 Å, so it doesn't simply lie on the face as that was cut.", "rev-vdW-DF2": 1.24, "r²SCAN+rVV10": 1.44, "optB88-vdW": 1.29, "RPBE": 1.23}, {"member": "Ir(111)", "rev-vdW-DF2": 0.67, "r²SCAN+rVV10": 0.68, "optB88-vdW": 0.66, "RPBE": 0.69}, {"member": "Ir(211)", "note": "On a rigid slab the saddle has no imaginary mode, so its lowest one is left out of the rates. The top moves an atom of the slab by 1.32 Å, so it doesn't simply lie on the face as that was cut. ", "rev-vdW-DF2": 0.23, "r²SCAN+rVV10": 0.25, "optB88-vdW": 0.09, "RPBE": 0.08}, {"member": "IrAl(110)", "rev-vdW-DF2": 1.12, "r²SCAN+rVV10": 1.12, "optB88-vdW": 1.21}, {"member": "IrSi(011)", "note": "On a rigid slab the saddle has no imaginary mode, so its lowest one is left out of the rates.", "rev-vdW-DF2": 0.68, "r²SCAN+rVV10": 0.63, "optB88-vdW": 0.73, "RPBE": 0.66}, {"member": "MnP-type RhSi(011)", "rev-vdW-DF2": 0.92, "r²SCAN+rVV10": 0.98, "optB88-vdW": 0.9, "RPBE": 0.98}, {"member": "Mo(110)", "rev-vdW-DF2": 1.25, "r²SCAN+rVV10": 1.27, "optB88-vdW": 1.27, "RPBE": 1.25}, {"member": "Mo(321)", "rev-vdW-DF2": 1.23, "r²SCAN+rVV10": 1.24, "optB88-vdW": 1.25, "RPBE": 1.16}, {"member": "NbSi₂(10-12)", "note": "BBB* moves an atom of the slab by 1.15 Å, so it doesn't simply lie on the face as that was cut. On a rigid slab the saddle has no imaginary mode, so its lowest one is left out of the rates. The top moves an atom of the slab by 0.77 Å, so it doesn't simply lie on the face as that was cut.", "rev-vdW-DF2": 0.4, "r²SCAN+rVV10": 0.47, "optB88-vdW": 0.33, "RPBE": 0.44}, {"member": "NiAl(110)", "note": "B2* moves an atom of the slab by 1.19 Å, so it doesn't simply lie on the face as that was cut. On a rigid slab the saddle has no imaginary mode, so its lowest one is left out of the rates. The top moves an atom of the slab by 1.19 Å, so it doesn't simply lie on the face as that was cut.", "r²SCAN+rVV10": 1.14, "optB88-vdW": 1.14, "RPBE": 1.4}, {"member": "NiSi(111)", "note": "BBB* moves an atom of the slab by 1.39 Å, so it doesn't simply lie on the face as that was cut. On a rigid slab the saddle has no imaginary mode, so its lowest one is left out of the rates. ", "rev-vdW-DF2": 0.8, "r²SCAN+rVV10": 0.77, "optB88-vdW": 0.82, "RPBE": 0.77}, {"member": "NiSi₂(111)", "note": "BBB* moves an atom of the slab by 1.08 Å, so it doesn't simply lie on the face as that was cut. The top moves an atom of the slab by 1.35 Å, so it doesn't simply lie on the face as that was cut. The minimum just after the top lies 0.78 eV below the products apart, so the way back from there is that much higher.", "rev-vdW-DF2": 1.02, "r²SCAN+rVV10": 1.15, "optB88-vdW": 0.89, "RPBE": 0.94}, {"member": "PtSi(011)", "note": "The top moves an atom of the slab by 0.84 Å, so it doesn't simply lie on the face as that was cut. The minimum just after the top lies 0.30 eV below the products apart, so the way back from there is that much higher.", "rev-vdW-DF2": 1.15, "r²SCAN+rVV10": 1.12, "optB88-vdW": 1.2, "RPBE": 0.97}, {"member": "Rh(111)", "rev-vdW-DF2": 0.61, "r²SCAN+rVV10": 0.62, "optB88-vdW": 0.61, "RPBE": 0.62}, {"member": "Rh(211)", "note": "BBB* moves an atom of the slab by 1.37 Å, so it doesn't simply lie on the face as that was cut. On a rigid slab the saddle has no imaginary mode, so its lowest one is left out of the rates.", "rev-vdW-DF2": 0.24, "r²SCAN+rVV10": 0.21, "optB88-vdW": 0.3, "RPBE": 0.55}, {"member": "RhAl(110)", "rev-vdW-DF2": 1.2, "r²SCAN+rVV10": 1.19, "optB88-vdW": 1.26, "RPBE": 1.27}, {"member": "Ru(0001)", "rev-vdW-DF2": 0.82, "r²SCAN+rVV10": 0.87, "optB88-vdW": 0.81, "RPBE": 0.83}, {"member": "Ru(10-15)", "rev-vdW-DF2": 0.63, "r²SCAN+rVV10": 0.58, "optB88-vdW": 0.62, "RPBE": 0.78}, {"member": "RuAl(100)", "note": "On a rigid slab the saddle has no imaginary mode, so its lowest one is left out of the rates.", "rev-vdW-DF2": 1.88, "r²SCAN+rVV10": 2.01, "optB88-vdW": 1.91, "RPBE": 1.96}, {"member": "TaSi₂(10-12)", "note": "BBB* moves an atom of the slab by 1.31 Å, so it doesn't simply lie on the face as that was cut. On a rigid slab the saddle has no imaginary mode, so its lowest one is left out of the rates.", "rev-vdW-DF2": 0.49, "r²SCAN+rVV10": 0.66, "optB88-vdW": 0.41, "RPBE": 0.49}, {"member": "tetragonal MoSi₂(112)", "note": "B* moves an atom of the slab by 1.0 Å, so it doesn't simply lie on the face as that was cut. B* has an atom of B sunk below the slab's outer ones, and lies 0.69 eV in rev-vdW-DF2 under its lowest pose without that. Sites under a face weren't sought, so another face's or fragment's may have been missed. On a rigid slab the saddle has no imaginary mode, so its lowest one is left out of the rates. The top moves an atom of the slab by 0.96 Å, so it doesn't simply lie on the face as that was cut. ", "r²SCAN+rVV10": 1.08, "optB88-vdW": 1.0, "RPBE": 1.12}, {"member": "tetragonal WSi₂(112)", "note": "On the lowest proposed path DFT couldn't converge this step's saddle, so the barrier is only an estimate, which may be too high or too low. B* has an atom of B sunk below the slab's outer ones, and lies 0.58 eV in rev-vdW-DF2 under its lowest pose without that. Sites under a face weren't sought, so another face's or fragment's may have been missed. The top moves distant atoms of the slab by up to 0.5 Å, so its energy may include a change of the face itself. ", "rev-vdW-DF2": 1.12, "r²SCAN+rVV10": 1.19, "optB88-vdW": 1.07, "RPBE": 1.18}, {"member": "γ-TiAl(110)", "note": "On a rigid slab the saddle has no imaginary mode, so its lowest one is left out of the rates. The top moves an atom of the slab by 1.44 Å, so it doesn't simply lie on the face as that was cut.", "rev-vdW-DF2": 1.27, "r²SCAN+rVV10": 1.48, "optB88-vdW": 1.26, "RPBE": 1.31}, {"member": "δ-Ni₂Si(100)", "note": "On a rigid slab the saddle has no imaginary mode, so its lowest one is left out of the rates. The top moves an atom of the slab by 0.84 Å, so it doesn't simply lie on the face as that was cut.", "rev-vdW-DF2": 0.68, "r²SCAN+rVV10": 0.66, "optB88-vdW": 0.79, "RPBE": 0.6}, {"member": "θ-CuAl₂(001)", "note": "On a rigid slab the saddle has no imaginary mode, so its lowest one is left out of the rates.", "rev-vdW-DF2": 0.74, "r²SCAN+rVV10": 0.83, "optB88-vdW": 0.69, "RPBE": 0.64}]}]}